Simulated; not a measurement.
{"formula": "LaFeZn11", "space_group": "C2/m", "property": "altermagnetism and spin splitting", "method": {"name": "r²SCAN", "program": "dft", "known_error": "Its classing of a given order agreed with a second analysis for all 137 antiferromagnets in our tests, so it is as sure as the calculated order and structure."}, "notes": ["The remaining notes are on the crystal's structure and ground state.", "r²SCAN puts the magnetic metals Cr, Fe and Co too low in energy beside many of their compounds, so one that has been made can seem unstable, most of all where that element is among its competing phases.", "r²SCAN can give a metal moments that are too large, or that the real one lacks, and can choose the wrong order."], "values": {"is_altermagnet": false, "largest_spin_moment_within_a_sphere_μB": 2.73}, "structure": {"cell": {"a": 5.032, "b": 12.685, "c": 6.808, "beta": 111.11}, "sites": [["La", "2a", 0, 0, 0], ["Fe", "2d", 0, 0.5, 0.5], ["Zn", "2c", 0, 0, 0.5], ["Zn", "4e", 0.25, 0.25, 0], ["Zn", "8j", 0.1093, 0.3868, 0.2305], ["Zn", "8j", 0.1909, 0.1763, 0.3589]], "relaxed_in": "r²SCAN", "starting_structure": "a calculated one from the Alexandria database"}, "ground_state": {"method": "r²SCAN", "program": "dft", "energy_above_hull_meV_per_atom": 74, "magnetic_order": "antiferromagnetic"}, "notes_on_the_results": {"notes": ["In the calculated order, spins are parallel out to 6.81 Å, and opposed in all of the Fe–Fe pairs at 6.82 Å and in none at 6.86 Å. The real crystal's pattern can be another.", "It isn't an altermagnet, since a translation takes one spin's atoms to the other's, which makes the two spins' bands the same at every k-point. None of the orders that were searched is one."]}}